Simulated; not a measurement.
{"formula": "BiSc2SbO8", "space_group": "Cmmm", "property": "large polarons", "method": {"name": "r²SCAN, by Fröhlich's model and Feynman's solution of it, from the band masses, the Born charges and the vibrations at Γ", "program": "dft", "known_error": "In our tests on six simple semiconductors and halides, the electrons' coupling lay within 20% of the value that follows from measurements in five (listed by Devreese, arXiv:cond-mat/0004497) and was half of it in CuCl (whose measured phonon we took from memory), and holes, edges of d or f bands and compounds of Pb, Bi or Po weren't tested."}, "notes": ["Spin–orbit coupling is left out. Where an edge is made of the levels of Bi or Sb, other than s levels, it can change that carrier's mass severalfold, and the other values change with the mass.", "Masses are in electron masses, at the polar phonons' energy from each band edge, and α is the Fröhlich coupling. The model leaves out short-range forces, which can trap a carrier whatever its α.", "The remaining notes are on the crystal's structure and ground state.", "The gap in r²SCAN is typically 20 to 30% too narrow, by our tests."], "caution": "Some of these results are doubtful; see the notes after them.", "structure": {"cell": {"a": 6.661, "b": 6.923, "c": 6.429}, "sites": [["Bi", "2a", 0, 0, 0], ["Sc", "4l", 0, 0.5, 0.2566], ["Sb", "2d", 0, 0, 0.5], ["O", "4g", 0.3066, 0, 0], ["O", "4h", 0.2947, 0, 0.5], ["O", "8n", 0, 0.191, 0.263]], "relaxed_in": "r²SCAN", "starting_structure": "a calculated one from the Alexandria database"}, "values": {"electron_frohlich_coupling": 1.18, "electron_polaron_binding_meV": 87, "electron_polaron_mass_m_e": 0.42, "hole_frohlich_coupling": 2.68, "hole_polaron_binding_meV": 204, "hole_polaron_mass_m_e": 3.1, "mean_longitudinal_polar_phonon_meV": 73}, "ground_state": {"method": "r²SCAN", "program": "dft", "energy_above_hull_meV_per_atom": 21, "magnetic_order": "none"}, "notes_on_the_results": {"notes": ["ε∞ is 4.78 and ε₀ is 15.3, and 1/ε∞ − 1/ε₀, as a mean over directions, is 0.145. The longitudinal polar modes that screen most lie between 42 and 93 meV.", "Electrons, at Γ: the conductivity mass is 0.34, and α uses ⟨√m⟩² = 0.34. Summed over the polar modes, α is 1.18, and with a mean phonon of 73 meV the length √(ħ/2mω) is 12.4 Å. The polaron is bound by 87.3 meV, and its mass is 0.42.", "Holes, at Γ: the conductivity mass is 1.8, and α uses ⟨√m⟩² = 1.8. Summed over the polar modes, α is 2.68, and with a mean phonon of 73 meV the length √(ħ/2mω) is 5.4 Å. The polaron is bound by 204 meV, and its mass is 3.1. So heavy a carrier, with so short a length, may really be a small polaron, which this model doesn't describe.", "With so narrow a calculated gap, ε∞ and a light band's mass can be far off, and the polarons' values with them."]}, "run_times": {"this_property": ["r²SCAN DFPT Γ-point phonons, permittivity and Born charges with their ground state (12 atoms, 150 k-points, further k-points of its own for the field's response): 96 s on 16 vCPUs (Intel Xeon).", "r²SCAN single point with band energies, 2 runs (12 atoms, 72 k-points): 12 s (bands at 7 k-points) and 19 s (bands at 56 k-points) on 4 vCPUs (Intel Xeon).", "Together these used 28 vCPU-minutes."]}}